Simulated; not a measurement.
{"formula": "La2Ti3O9", "space_group": "I23", "property": "relaxed structure and formation energy", "method": {"name": "r²SCAN", "program": "dft", "known_error": "On oxides and halides in our tests, it missed measured formation enthalpies by 0.07 eV per atom and volumes by 1% on average. Its competing phases and elements may have used any of our builds. Put on one zero, their energies agreed within 0.13 meV per atom in nine of ten, but about one magnetic run in fifty ended in another state."}, "notes": ["The hull is built from a list of measured and predicted phases of these elements, in the same method. Most of those were relaxed by a learned potential and then loosely by DFT, which in a few left the potential's cell as it was.", "In our tests the cohesive energies of 22 transition metals missed by 0.4 eV per atom on average, and a compound carries its elements' errors in proportion.", "A label such as O1 counts that element's sites, in the structure's order.", "The formation energy is relative to double hcp La, ω-Ti (lower in r²SCAN than its usual form) and O₂ molecules.", "The gap in r²SCAN is typically 20 to 30% too narrow, by our tests."], "structure": {"cell": {"a": 9.071}, "sites": [["La", "8c", 0.1962, 0.1962, 0.1962], ["Ti", "12e", 0.3437, 0.5, 0], ["O", "12d", 0.3579, 0, 0], ["O", "24f", 0.0288, 0.3234, 0.7129]], "relaxed_in": "r²SCAN", "before_relaxation": {"source": "a calculated one from the Materials Project", "space_group": "I23", "cell": {"a": 9.166}, "sites": [["La", "8c", 0.2017, 0.2017, 0.2017], ["Ti", "12e", 0.3446, 0.5, 0], ["O", "12d", 0.3585, 0, 0], ["O", "24f", 0.0266, 0.3212, 0.7129]]}}, "values": {"formation_energy_eV_per_atom": -3.474, "energy_above_hull_meV_per_atom": 103, "cohesive_energy_eV_per_atom": 6.87, "band_gap_eV": 2.39, "gap_is_direct": true, "least_direct_gap_eV": 2.39, "density_g_per_cm3": 5.03, "volume_Å3_per_atom": 13.33, "magnetic_order": "none", "dimensions_of_bonding": 3, "is_polar": false, "nearest_neighbours_Å": {"Ti–O": 1.92, "La–O": 2.49}, "neighbours": {"La": "9 O (3 at 2.49, 3 at 2.51 and 3 at 2.91 Å)", "Ti": "6 O (2 at 1.92, 2 at 1.96 and 2 at 2.01 Å) [TiO₆ octahedron, angles 84 to 108°]", "O1": "2 Ti at 1.92 Å (95° apart) and 2 La at 2.91 Å", "O2": "2 Ti at 1.96 and 2.01 Å (119° apart) and 2 La at 2.49 and 2.51 Å"}, "shortest_distances_of_other_pairs_Å": {"Ti–Ti": 2.84, "La–Ti": 3.3}, "lowest_mixture_of_other_formulas": [{"formula": "La2Ti4O11", "space_group": "C2/c", "share_of_atoms": 0.607, "formation_energy_eV_per_atom": -3.536, "structure_is_by_analogy": true}, {"formula": "La2Ti2O7", "space_group": "P2_1", "share_of_atoms": 0.393, "formation_energy_eV_per_atom": -3.639, "structure_is_from": "the Materials Project"}], "energy_above_that_mixture_meV_per_atom": 103}, "notes_on_the_results": {"notes": ["DFT reaches this structure both by itself and after a learned potential has taken the relaxation's first steps. No distortion of lower symmetry was looked for, except any that an order of spins or orbitals brings, so the crystal may be unstable against one.", "Through its 9 O, La shares faces with 3 Ti, edges with 3 Ti, and corners with 9 La and 3 Ti. Through its 6 O, Ti shares faces with 2 La, edges with 2 La and 1 Ti, and corners with 2 La and 4 Ti (Ti–O–Ti 119°).", "Another structure of this formula, one from the Materials Project in space group C2, lies 72 meV per atom below the crystal. That structure has a formation energy of −3.546 eV per atom and 12.5 Å³ per atom, and is listed with 28 atoms in its primitive cell. On its own mesh of k-points, that structure's gap is 2.5 eV in r²SCAN.", "No moments survive from a start with parallel spins.", "The band gap is direct, at Γ."]}, "run_times": {"relaxation_and_ground_state": ["The learned potential PET-MAD, first guess at the structure, which DFT may not use (28 atoms): 20 s on 4 vCPUs (AMD EPYC).", "r²SCAN single point, 3 runs (28 atoms): from 26 s (3×3×3 k-mesh, spin-polarised) to 34 s (5×5×5 k-mesh) on 4 vCPUs (AMD EPYC), summing to 87 s.", "r²SCAN relaxation, 2 runs (28 atoms, 3×3×3 k-mesh): 18 s (5 steps) and 21 s (7 steps) on 4 vCPUs (AMD EPYC).", "r²SCAN single point with band energies (28 atoms, 3×3×3 k-mesh, bands at 21 k-points): 11 s on 16 vCPUs (AMD EPYC).", "r²SCAN single point with band energies (28 atoms, 3×3×3 k-mesh, bands at 2 k-points): 15 s on 4 vCPUs (AMD EPYC).", "Together these used 14 vCPU-minutes."]}}